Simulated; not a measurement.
{"formula": "AgCuGa2Te2Se2", "space_group": "C2", "property": "dielectric response", "method": {"name": "r²SCAN perturbation theory for the field, and r²SCAN+rVV10 finite displacements for the vibrations, at 0 K", "program": "dft"}, "notes": ["In our tests on crystals that have gaps under 1.5 eV and no Pb or Bi, the electronic permittivity was up to 40% off.", "Our six compounds of Cu had electronic permittivities 15 to 38% too high.", "The indices and the reflectance, at normal incidence, hold well below the gap and above the vibrations, and the polarisability is by Clausius and Mossotti's relation. A single permittivity is a mean over directions, and the single index and the reflectance follow from the mean electronic permittivity. The principal indices are listed lowest first, and the birefringence is their spread.", "Tensors have x along a and y in the plane of a and b, and a Born tensor is that of the atom at its site's listed position, with a row for each direction of the field. An element's sites are numbered in the structure's order.", "The listed frequencies are harmonic, at Γ and transverse, with each degenerate set given once. Stability away from Γ wasn't calculated.", "The static permittivity is for a cell that keeps its shape, so it leaves out any part from a piezoelectric strain.", "The values leave out spin–orbit coupling.", "The remaining notes are on the crystal's structure and ground state.", "r²SCAN+rVV10 puts Cu's and Ag's filled d levels too high, so such a compound's gap is typically 0.6 to 1.1 eV too narrow, and can close.", "With spin–orbit coupling a gap in r²SCAN+rVV10 is usually too narrow, so it needn't be nearer the real one than the gap without."], "caution": "Some of these results are doubtful; see the notes after them.", "values": {"static_permittivity": 12.4, "electronic_permittivity": 10.0, "ionic_permittivity": 2.37, "refractive_index": 3.16, "principal_refractive_indices": [3.138, 3.164, 3.189], "birefringence": 0.051, "reflectance_below_the_gap": 0.27, "electronic_polarisability_Å3_per_formula_unit": 36.8, "static_permittivity_tensor": [[12.3, 0, -0.3], [0, 12.6, 0], [-0.3, 0, 12.3]], "electronic_permittivity_tensor": [[9.89, 0, -0.11], [0, 10.0, 0], [-0.11, 0, 10.1]], "born_charges_e": [{"site": "Ag", "mean": 1.07, "tensor": [[0.96, 0, -0.09], [0, 1.02, 0], [0.07, 0, 1.22]]}, {"site": "Cu", "mean": 0.93, "tensor": [[1.1, 0, 0.18], [0, 0.84, 0], [-0.2, 0, 0.84]]}, {"site": "Ga1", "mean": 2.64, "tensor": [[2.39, 0, -0.33], [0, 3.06, 0], [0.28, 0, 2.47]]}, {"site": "Ga2", "mean": 2.67, "tensor": [[2.77, 0, 0.26], [0, 2.55, 0], [-0.34, 0, 2.69]]}, {"site": "Te", "mean": -1.55, "tensor": [[-1.4, -0.44, -0.26], [-0.36, -1.77, -0.4], [-0.22, -0.57, -1.49]]}, {"site": "Se", "mean": -2.1, "tensor": [[-2.21, -0.53, 0.26], [-0.57, -1.96, 0.48], [0.31, 0.51, -2.13]]}], "infrared_active_frequencies_cm-1": [36, 42, 61, 75, 76, 82, 128, 137, 142, 152, 162, 163, 166, 171, 172, 211, 212, 215, 219, 228, 231], "permittivity_that_each_adds": [0.04, 0.0, 0.02, 0.02, 0.0, 0.01, 0.07, 0.05, 0.05, 0.0, 0.01, 0.07, 0.25, 0.0, 0.16, 0.27, 0.26, 0.14, 0.39, 0.3, 0.24], "other_optical_frequencies_cm-1": [], "highest_polar_longitudinal_frequency_cm-1": 243}, "structure": {"cell": {"a": 8.38, "b": 11.56, "c": 5.911, "beta": 134.21}, "sites": [["Ag", "2a", 0, 0, 0], ["Cu", "2b", 0, 0.7792, 0.5], ["Ga", "2a", 0, 0.5096, 0], ["Ga", "2b", 0, 0.2717, 0.5], ["Te", "4c", 0.2378, 0.6477, 0.9853], ["Se", "4c", 0.2315, 0.3855, 0.466]], "relaxed_in": "r²SCAN+rVV10", "starting_structure": "a calculated one from the Materials Project"}, "ground_state": {"method": "r²SCAN+rVV10", "program": "dft", "energy_above_hull_meV_per_atom": 34, "magnetic_order": "none"}, "notes_on_the_results": {"notes": ["The least direct gap is only 0.60 eV in r²SCAN, whose gaps are usually too narrow, so the electronic permittivity and the figures that follow from it may be too large. In our tests r²SCAN's ε∞ was 7% above measurement in GaAs, but 29% in Cu₂O, whose band edge has d states.", "Of the 2.37 that the ions add to the mean permittivity, 0.39 comes from the vibration at 219 cm⁻¹ (kinetic energy 70% Ga, 15% Te and 15% Se), 0.30 from that at 228 cm⁻¹ (54% Ga and 46% Se) and 0.27 from that at 211 cm⁻¹ (63% Ga and 37% Te). The lowest vibration that adds 0.1 or more is at 166 cm⁻¹ (44% Se, 22% Te and 20% Cu), and adds 0.25. The polar vibrations' mean frequency, weighted by what each adds and taken over inverse squares, is 194 cm⁻¹. That leaves out those under 128 cm⁻¹, which together add only 0.09.", "The lowest optical vibration's kinetic energy is 36% Ag, 23% Te, 17% Cu and 16% Se, and the highest one's 55% Ga, 34% Se and 11% Te."], "on_the_method": {"known_error": "In our tests against measurements, in r²SCAN, electronic permittivities over 5, in transition metals' compounds, were typically 16% too high (12 crystals), and static ones under 20 in those compounds were 13% off (10, mostly measured at room temperature)."}}, "run_times": {"this_property": ["r²SCAN+rVV10 finite-difference Γ-point phonons with their ground state (8 atoms, 200 k-points): 4.3 min on 16 vCPUs (AMD EPYC).", "r²SCAN DFPT permittivity and Born charges with their ground state (8 atoms, 200 k-points, further k-points of its own for the field's response): 1.9 min on 16 vCPUs (AMD EPYC).", "Together these used 98 vCPU-minutes."]}}